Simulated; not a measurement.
{"formula": "Pd3S", "space_group": "Cmcm", "property": "dilute substitutional solute", "of": {"solute": "Rh"}, "method": {"name": "r²SCAN supercell, relaxed in a fixed cell and corrected for its strain", "program": "dft", "known_error": "In pure non-magnetic metals, plain r²SCAN missed 22 measured heats of solution by 0.13 eV on average and up to 0.5, 32 changes of volume by 0.6 Å³ and up to 3.8, with transition metals' the worst, and 18 bindings with a vacancy by 0.07 eV and up to 0.2, and all three heats at saturation were 0.3 to 0.7 eV too high; no compound was checked."}, "notes": ["One atom of Rh took the place of one of Pd or S in a supercell of 64 atoms that repeats every 10.7 Å, and the atoms were relaxed in the fixed cell. Each of three unlike sites was calculated.", "An element's sites are numbered in the order in which the structure lists them."], "values": {"replaces": "Pd", "site": ["Pd", "4a", 0, 0, 0], "heat_of_solution_from_its_element_eV": 0.26, "chemical_potential_of_the_replaced_atom_for_that_heat_from_its_element_eV": -0.06, "heat_of_solution_at_saturation_eV": 0.43, "change_of_volume_Å3_per_solute_atom": -1.4}, "structure": {"cell": {"a": 7.357, "b": 5.353, "c": 6.41}, "sites": [["Pd", "4a", 0, 0, 0], ["Pd", "8g", 0.1942, 0.3451, 0.25], ["S", "4c", 0, 0.6918, 0.25]], "relaxed_in": "r²SCAN", "starting_structure": "a calculated one from the Materials Project"}, "ground_state": {"method": "r²SCAN", "program": "dft", "energy_above_hull_meV_per_atom": 0, "magnetic_order": "none"}, "notes_on_the_results": {"notes": ["Its heat of solution on Pd1 is 0.26 eV, counted from fcc Rh (space group Fm-3m). That is for the growth of the host that favours the solute most, with a chemical potential, counted from the element at 0 K, of −0.06 eV for Pd, in equilibrium with solid Pd₁₆S₇ from the Materials Project. The heat would be 0.48 eV on Pd2 and 2.64 eV on S, in the growth that favours each. So those differences needn't be site preferences. The Rh prefers the site of Pd1 to that of S by 2.53 eV where the host is grown poorest in Pd, and the site of Pd1 to that of S by 2.32 eV where it is poorest in S. At saturation the heat on Pd1 is 0.43 eV, with chemical potentials, counted from the elements at 0 K, of −0.11 eV for Rh and −0.01 eV for Pd, in equilibrium with solid Pd₄S from the Materials Project and solid Rh₁₇S₁₅ from the Materials Project. The higher the heat at saturation, the less dissolves.", "With the Rh on Pd1, relaxing moves the nearest atoms: 2 S by 0.04 Å inwards. The Rh stays on the site, and as nearest neighbours has 2 S at 2.26 Å. By the cell's stress and the host's bulk modulus, each atom of Rh would shrink the crystal by 1.4 Å³, or 9% of a mean atom's volume. The Rh has next to no moment.", "On Pd2 the Rh would change the volume by −1.6 Å³, and has 2 S at 2.26 to 2.31 Å and 4 Pd at 2.79 to 2.83 Å. On S it would change the volume by +5.2 Å³, and has 6 Pd at 2.46 to 2.54 Å.", "No site between the atoms was calculated. Each cell was relaxed again after the Rh had been pushed 0.3 Å off its place, so that no symmetry could hold it. That gained no more than 0.02 eV. A lower form may still have been missed. Zero-point motion and the entropy of vibrations are left out."]}, "run_times": {"this_property": ["Choice of a supercell: 2 s on 16 vCPUs (AMD EPYC).", "r²SCAN single point (8 atoms, 1,152 k-points): 7 s on 16 vCPUs (AMD EPYC).", "r²SCAN single point, 8 runs: from 11 s (8 atoms, 1,152 k-points) to 4.1 min (64 atoms, 144 k-points) on 16 vCPUs (AMD EPYC), summing to 16 min.", "r²SCAN relaxation in a fixed cell, 9 runs (64 atoms, 3×3×3 k-mesh): from 42 s (4 steps) to 2.9 min (6 steps) on 16 vCPUs (AMD EPYC), summing to 16 min.", "Together these used 8.5 vCPU-hours.", "Its runs, timed or not, include those on the perfect crystal, but not any shared ones behind its elements' energies and its competing phases."]}}